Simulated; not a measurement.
{"formula": "BaCeMnN4", "space_group": "P2_1/m", "property": "band gap", "method": {"name": "HSE06, without phonons or spin–orbit coupling", "program": "dft", "known_error": "In our tests on 44 magnetic insulators of 3d metals, HSE06 missed the measured gap, mostly an edge of absorption, by 0.7 eV on average, and was usually too wide."}, "notes": ["The least direct gap is taken within one spin.", "HSE06's band edges were sought on its k-mesh, at points where the ground state's bands lie at or near their edges, and where its own levels pointed to a narrower gap. So a place that symmetry doesn't fix is usually taken from those bands, and is only rough.", "HSE06 can hold up moments and open a false gap in a compound that is really a metal, as many with one d electron or a mixed valence are.", "Coordinates of k are in the reciprocal axes of the conventional cell.", "The remaining notes are on the crystal's structure and ground state.", "r²SCAN leaves the 4f electron of trivalent Ce at the Fermi level, which can make an insulator a metal. A partly filled 4f shell has several states in r²SCAN, and a calculation can end in one that is up to 0.1 eV per atom above the lowest.", "r²SCAN can give a metal moments that are too large, or that the real one lacks, and can choose the wrong order."], "caution": "The crystal's structure or ground state is in some doubt; see the notes after the results.", "values": {"band_gap_eV": 0.74, "gap_type": "indirect", "valence_top_at": "zone-boundary point k = (0.5, 0, −0.5)", "conduction_bottom_at": "zone-boundary point k = (0.5, 0, 0)", "least_direct_gap_eV": 0.77, "least_direct_gap_at": "near k = (0.43, 0, −0.08)", "sizes_of_the_largest_moments_within_atomic_spheres_μB": {"Mn": 0.79, "Ce": 0.17}}, "structure": {"cell": {"a": 5.8, "b": 5.537, "c": 7.398, "beta": 106.96}, "sites": [["Ba", "2e", 0.2197, 0.25, 0.4274], ["Ce", "2e", 0.2671, 0.25, 0.9475], ["Mn", "2e", 0.7265, 0.25, 0.8259], ["N", "2e", 0.908, 0.25, 0.0484], ["N", "2e", 0.9127, 0.25, 0.685], ["N", "4f", 0.4625, 0.5085, 0.2057]], "relaxed_in": "r²SCAN", "starting_structure": "a calculated one from the Alexandria database"}, "ground_state": {"method": "r²SCAN", "program": "dft", "energy_above_hull_meV_per_atom": 93, "band_gap_eV": 0.0, "magnetic_order": "ferromagnetic", "kind_of_order_is_decided_in_this_method": false}, "notes_on_the_results": {"notes": ["Both edges belong to the majority spin.", "The structure was relaxed as a metal's, since r²SCAN leaves it no gap.", "The remaining notes are on the crystal's structure and ground state.", "The magnetic order is undecided, since the lowest states are too close to rank with confidence.", "Without a U, r²SCAN may turn an insulating nitride with moments into a metal: in our tests HSE06 opened a gap of over 0.3 eV in 12 of 40 such metals."]}, "run_times": {"this_property": ["HSE06 single point with band energies, 4 runs (14 atoms, 80 k-points, spin-polarised): from 8.3 min (bands at 5 k-points) to 30 min (bands at 9 k-points) on 16 vCPUs (Intel Xeon), summing to 62 min.", "PBEsol+U single point, 2 runs (14 atoms, 12 k-points, spin-polarised): 8 to 14 s each on 4 vCPUs (AMD EPYC).", "PBEsol+U search for the lowest filling of the orbitals (14 atoms, 12 k-points, spin-polarised, light settings): 48 s on 4 vCPUs (AMD EPYC).", "Together these used 17 vCPU-hours."]}}